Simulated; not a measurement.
{"formula": "Zr2As2SeS", "space_group": "Imm2", "property": "optical response and colour of a metal", "method": {"name": "r²SCAN", "program": "dft", "known_error": "In our tests on 21 metals, its reflectance near 633 nm missed the measured one by 4 percentage points in the median, but by 19 to 28 in copper, TiN and AuAl₂, and in an earlier test by 38 in VN."}, "notes": ["The spectrum is that of independent particles, without local fields or spin–orbit coupling. The free electrons' damping isn't calculated, but taken as 0.1 eV. The transitions between bands are smeared by 0.1 eV, and their lifetimes, which would smooth peaks and dips, are left out.", "A reflectance is a flat surface's at normal incidence, and the colour is that of its mirror reflection in daylight. They and ε are means over polarisations. The film is free-standing and has that mean ε, and the sunlight is AM1.5G. The sphere is far smaller than the wavelength, and a value for a range is a mean over photon energy. The dip is the lowest clear local minimum from 390 to 750 nm, and its place is only rough."], "caution": "Some of these results are doubtful; see the notes after them.", "structure": {"cell": {"a": 3.665, "b": 5.178, "c": 12.664}, "sites": [["Zr", "2a", 0, 0, 0], ["Zr", "2a", 0, 0, 0.2705], ["As", "4d", 0, 0.2371, 0.6337], ["Se", "2b", 0, 0.5, 0.3436], ["S", "2b", 0, 0.5, 0.9204]], "relaxed_in": "r²SCAN", "starting_structure": "a calculated one from the Open Quantum Materials Database"}, "values": {"unscreened_plasma_energy_of_free_electrons_eV": null, "polarisation_of_plasmon_and_onset": "none, as they are those of the mean ε", "lowest_plasmon_eV": null, "interband_onset_eV": null, "reflectance_percent": {"450 nm": 41, "550 nm": 45, "633 nm": 46, "650 nm": 46}, "permittivity_at_633_nm": {"ε1": 8.2, "ε2": 18}, "dip_in_reflectance": {"wavelength_nm": 450, "reflectance_percent": 41}, "interband_ε2": {"0.5 eV": 21, "0.75 eV": 12, "1 eV": 8.8, "1.25 eV": 8.2, "1.5 eV": 9.8, "2 eV": 16, "3 eV": 14, "5 eV": 10}, "colour_CIELAB": {"L*": 73, "a*": -1, "b*": 4, "C*": 4}, "sunlight_absorbed_by_an_opaque_piece_percent": 55, "daylight_through_a_10_nm_film_percent": 29, "width_of_hyperbolic_range_eV": 0.24, "absorption_of_a_small_sphere_in_water_um2_per_um3": {"400 to 700 nm": 9.5, "700 to 1350 nm": 5.0}, "mean_interband_ε2_from_800_to_2500_nm": 11}, "ground_state": {"method": "r²SCAN", "program": "dft", "energy_above_hull_meV_per_atom": 12, "magnetic_order": "none"}, "notes_on_the_results": {"notes": ["In this method it is a semimetal, whose few free carriers depend on how the Fermi level is smeared. Their plasma energy comes out about 1.4 eV (2.3 along a, 0.8 along b and 0.7 along c), which is too rough to count as a value, and the plasmon gets none either.", "Up to 8 eV, the mean ε₂ of the transitions between bands has local peaks of 22 at 1.8 eV and 17 at 3.5 eV. It is already over 1 at 0.3 eV, the lowest energy that is looked at, so no onset is given.", "At 633 nm, by axis, ε is 13 + 5.9i along a, −3.5 + 39i along b and 15 + 8.7i along c. Depending on the polarisation, it reflects 35% along a, 65% along b and 39% along c, a contrast of 30 points.", "Between 0.5 and 5 eV, a small sphere of it in water absorbs with its most prominent peak at 1.22 eV, where its cross-section for each volume is 8.2 μm² per μm³ and ε is −1.5 + 5.8i for the polarisation that absorbs most. By 5 eV that cross-section has risen further, to 42. The sphere's plasmon needs ε₁ near −3.5 and a small ε₂.", "From 0.43 eV to 0.67 eV the crystal is hyperbolic: ε₁ is negative for one polarisation and positive for another, and in both larger in size than ε₂. The loss matters least at 0.52 eV, where ε is −50 + 38i along a, 24 + 4.6i along b and 12 + 19i along c. Its lower end is set by the negative ε₁, and just beyond it ε is −76 + 80i along a. Its upper end is set by the negative ε₁, and just beyond it ε is −23 + 23i along a."]}, "run_times": {"this_property": ["r²SCAN single point with independent-particle optics (6 atoms, 480 k-points, 240-point k-mesh for the optics, 85 bands, k·p interpolation between the k-points): 54 s on 4 vCPUs (AMD EPYC)."]}}